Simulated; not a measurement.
{"formula": "Sr3GaN3", "space_group": "P6_3/m", "property": "point defect", "of": {"defect": "interstitial H"}, "method": {"name": "HSE06 supercell at one k-point, with the atoms held where r²SCAN left them after a search in PBEsol, and corrected for its size", "program": "VASP 6.6.1, with our DFT code for the band gap and the permittivities, and pydefect 0.10.1 for the correction", "known_error": "Hydrogen's levels were 0.09 eV from measured ones on average in eight semiconductors."}, "notes": ["Charges from +1 to −1 were calculated, in a supercell of 84 atoms whose images lie 10.8 Å apart. There, at one mean-value k-point, away from Γ, VASP relaxed nine defect structures with PBEsol, and then, with r²SCAN, the best at each charge that the defect held. A relaxation stops, often at its first step in the second functional, once it is predicted to gain under 4 meV more in the first or 8 meV in the second, and that gain is counted. One that runs out of steps may have up to 50 meV left. The size correction (after Kumagai and Oba) uses a static permittivity of 13.7 to 14.3 by axis.", "Only its likeliest places were calculated, so a lower one may have been missed. Only the nearest neighbours are listed, so longer bonds may be left out.", "A shallow level's depth isn't the hybrid's own, since the model takes its mass and permittivity from the study in r²SCAN."], "caution": "Some of these results are doubtful; see the notes after them.", "structure": {"cell": {"a": 7.57, "c": 5.408}, "sites": [["Sr", "6h", 0.358, 0.0719, 0.25], ["Ga", "2c", "1/3", "2/3", 0.25], ["N", "6h", 0.0956, 0.693, 0.25]], "relaxed_in": "r²SCAN", "starting_structure": "a measured one from the Crystallography Open Database"}, "values": {"host_band_gap_eV": 1.42, "stable_charges": [1, 0], "transition_levels": [{"charges": "+1/0", "above_valence_band_eV": 1.41, "below_conduction_band_eV": 0.02, "kind": "shallow donor"}]}, "ground_state": {"method": "r²SCAN", "program": "our DFT code", "energy_above_hull_meV_per_atom": 0, "magnetic_order": "none"}, "notes_on_the_results": {"notes": ["VASP then ran HSE06 on three of the defect's structures and on the perfect cell, with the atoms held. Those are the states that were stable in r²SCAN or might become so, and the hybrid hasn't tested any other charge. The valence-band top is the perfect cell's highest level, moved by r²SCAN's step from its k-point to the true top, and the gap of 1.4 eV is HSE06's by our DFT code.", "As the Fermi level rises through the gap, the defect's charge goes from +1 to 0. (+1/0) is shallow: no deeper state of its electron was found, and a hydrogen-like model with a calculated band mass of 0.24 free-electron masses binds it by roughly 0.017 eV. No negative state was found to be stable in the gap (though the crossing (+1/−1) lies only 0.14 eV inside the conduction band).", "Counting from the valence-band top, the study from r²SCAN's energies, in the same gap, has (+1/0) shallow, about 0.017 eV from the conduction-band bottom by a hydrogen-like model.", "At a charge of +1, it has 1 N at 1.04 Å.", "In HSE06 some of the charge is in a band at a charge of 0, so that state is left out.", "These further numbers aren't settled. A state at a charge of 0 isn't counted, since some of the charge is in a band. If it is counted, then by HSE06's own states, at +1, 0 and −1, (+1/0) lies 0.33 eV inside the conduction band. The energy of so spread an electron depends on the cell. At its one k-point, the perfect crystal's lowest empty level lies 0.60 eV above the conduction-band bottom, and the electron gains up to 0.08 eV by exchange with itself.", "The remaining notes are on the crystal's structure and ground state.", "At its size, the gap in r²SCAN is typically 20 to 40% too narrow, by our tests, and can be under half the real one."]}, "run_times": {"this_property": ["Our DFT code, r²SCAN single point (14 atoms, 45 k-points): 5 s on 4 vCPUs (Intel Xeon 6975P-C).", "Our DFT code, HSE06 single point with band energies (14 atoms, 80 k-points, bands at 1 k-point): 49 s on 16 vCPUs (AMD EPYC).", "Our DFT code, r²SCAN single point with band energies (14 atoms, 96 k-points, bands at 4 k-points): 10 s on 4 vCPUs (AMD EPYC).", "Our DFT code, r²SCAN DFPT Γ-point phonons, permittivity and Born charges with their ground state (14 atoms, 96 k-points, further k-points of its own for the field's response): 2.0 min on 4 vCPUs (AMD EPYC 9R45).", "pydefect, finite-size charge corrections, 14 runs: 2 to 4 s each on 4 vCPUs (AMD EPYC), summing to 36 s.", "Its runs, timed or not, include those on the perfect crystal, and the semilocal search for the defect's structures."]}}